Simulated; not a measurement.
{"formula": "Rb2LiBiF6", "space_group": "Fm-3m", "property": "orbital make-up of the electronic states", "method": {"name": "r²SCAN, with Löwdin's projections of the states", "program": "our DFT code", "known_error": "In our tests on 61 crystals, our DFT code and VASP agreed within 0.05 eV on a centre and 1 point on a share nine times in ten, but another choice of orbitals often changes a share by 10 to 60% of itself, and typically moves a centre by 0.1 eV, or by 0.3 for an early metal's d and 0.7 for a metal's p."}, "notes": ["Our DFT code projects the states on free atoms' orbitals, made orthogonal by Löwdin's method, and our own script averages over energy, so counts and shares are approximate.", "A shell's centre is the mean energy of the middle 80% of its filled states, over all its element's atoms, and its marks are the means around their 10% and 90% points. Its count includes its share of the bonds, so a formally empty shell has one too.", "What a shell has below the lowest energy that is counted, as in the 2s bands of N, O and F, is left out, so its count can be short.", "Energies are from the valence-band top, and states are counted down to −12 eV, or −17 for Rb 4p and Bi 6s. A shell may have gaps between its marks, so its centre is a mean and needn't be a level. Weight in a distant band can pull a mark far out, and the centre too.", "The shares of the highest filled and the lowest empty state are means over any states that are degenerate with them. Those within 0.3 eV can differ, since a flatter band nearby can outweigh that state.", "The rest of the states lies in shells that aren't named, such as most elements' outer s, or in no orbital, as between the atoms. Most metals' empty p shells aren't projected on, so their neighbours' counts and shares take in part of that weight.", "These states are calculated without spin–orbit coupling, which would split Bi 6p and Rb 4p.", "The remaining notes are on the crystal's structure and ground state.", "Without spin–orbit coupling, the gap in r²SCAN of a compound of Pb, Bi or Po can be far wider than the real one, as it is in PbTe and Bi₂Te₃.", "With spin–orbit coupling a gap in r²SCAN is usually too narrow, so it needn't be nearer the real one than the gap without."], "structure": {"cell": {"a": 8.665}, "sites": [["Rb", "8c", 0.25, 0.25, 0.25], ["Li", "4a", 0, 0, 0], ["Bi", "4b", 0.5, 0.5, 0.5], ["F", "24e", 0.2397, 0, 0]], "relaxed_in": "r²SCAN", "starting_structure": "a calculated one from the Materials Project"}, "values": {"filled_shells": {"Rb 4p": {"electrons_per_atom": 6.0, "centre_eV": -8.67, "lower_mark_eV": -8.8, "upper_mark_eV": -8.5}, "Bi 6s": {"electrons_per_atom": 1.8, "centre_eV": -7.28, "lower_mark_eV": -9.3, "upper_mark_eV": -0.1}, "Bi 6p": {"electrons_per_atom": 1.0, "centre_eV": -4.14, "lower_mark_eV": -5.3, "upper_mark_eV": -3.5}, "F 2p": {"electrons_per_atom": 5.7, "centre_eV": -2.66, "lower_mark_eV": -4.1, "upper_mark_eV": -1.8}}, "shares_within_0.3_eV_of_the_valence_band_top_percent": {"F 2p": 74, "Bi 6s": 24, "the rest": 2}, "shares_within_0.3_eV_of_the_conduction_band_bottom_percent": {"Bi 6p": 65, "F 2p": 14, "the rest": 21}, "shares_of_the_highest_filled_state_percent": {"F 2p": 74, "Bi 6s": 25, "the rest": 1}, "shares_of_the_lowest_empty_state_percent": {"Bi 6p": 65, "F 2p": 12, "Bi 6s": 1, "the rest": 22}}, "ground_state": {"method": "r²SCAN", "program": "our DFT code", "energy_above_hull_meV_per_atom": 39, "magnetic_order": "none"}, "notes_on_the_results": {"notes": ["The highest energy at which Rb 4p holds most of the states is −8.51 eV, and the next band begins 3.90 eV above that."]}, "run_times": {"this_property": ["Our DFT code, r²SCAN single point with density of states (10 atoms, 5×5×5 k-mesh, 11×11×11 k-mesh for the density of states): 4 s on 16 vCPUs (Intel Xeon)."]}}